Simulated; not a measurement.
{"formula": "La2O2Se", "space_group": "P-3m1", "property": "lattice thermal conductivity", "of": {"temperature_K": 300}, "method": {"name": "the phonons' Boltzmann equation with three-phonon, four-phonon and isotope scattering, and wave-like tunnelling between branches, on forces from r²SCAN", "program": "The DFT code, phono3py 4.13 and FourPhonon 1.3, with our own scripts for the force constants", "known_error": "In our test of r²SCAN near 300 K on 44 crystals that are bonded in three dimensions, it lay typically 13% above single crystals' measured values and 50% above polycrystals', and one in ten was off by a factor of 2."}, "notes": ["The conductivity is a mean over directions, for the perfect lattice as it is at 0 K, whether or not that survives to this temperature.", "The force constants were fitted to the forces in 114 randomly displaced supercells, with Born charges found by perturbation theory with r²SCAN.", "The strongest bonds set the cubic forces' share, which says little of a loosely held atom.", "The carriers' medians are weighted by the heat that each mode carries, and that of the free path needn't be the product of the other two. These medians follow whichever modes still carry the heat, so more scattering can raise them.", "Branches are counted from the lowest at each wavevector.", "The phonons' mesh has 2,601 wavevectors, and a listed mode's share of the heat is that of all its equivalent wavevectors together. The modes nearest Γ also stand for the longer waves that the mesh misses, so their shares, and those of the lowest frequencies, depend on the mesh.", "Tunnelling between branches is in the conductivity, and is left out of the shares of the heat and of the medians.", "The grains' walls are taken to scatter every phonon. The values by axis within one grain have the bulk crystal's tunnelling.", "Wavevectors q are in the reciprocal axes of the conventional cell.", "The remaining notes are on the crystal's structure and ground state.", "The gap in r²SCAN is typically 20 to 30% too narrow, by our tests."], "values": {"conductivity_W_per_m_K": 9.9, "conductivity_by_axis_W_per_m_K": {"a": 11, "b": 11, "c": 8.5}, "isotopically_pure_conductivity_W_per_m_K": 10, "conductivity_in_100_nm_grains_W_per_m_K": 6.1, "conductivity_by_axis_within_one_100_nm_grain_W_per_m_K": {"a": 6.7, "b": 6.7, "c": 4.9}, "frequency_below_which_heat_is_carried_in_100_nm_grains_cm-1": {"50%": 83, "90%": 133}, "percent_of_heat_by_the_lowest_three_branches_in_100_nm_grains": 78, "lattice_thermal_diffusivity_mm2_per_s": 5.5, "isochoric_heat_capacity_MJ_per_m3_K": 1.79, "heat_carriers": {"median_free_path_nm": 42, "median_speed_km_per_s": 2.5, "median_lifetime_ps": 17, "percent_of_heat_capacity_that_carries_half_the_heat": 2.4}, "frequency_below_which_heat_is_carried_cm-1": {"50%": 70, "90%": 118}, "percent_of_heat_by_frequency_cm-1": {"0 to 20": 3, "20 to 40": 24, "40 to 60": 16, "60 to 80": 18, "80 to 100": 20, "100 to 120": 10, "120 to 140": 4, "140 to 160": 1, "over 160": 4}, "percent_of_heat_by_branch": {"1": 34, "2": 25, "3": 26, "4": 5, "5": 3, "6": 1, "7 to 15": 5}, "modes_that_carry_the_most_heat": [{"branch": 3, "at": "q = (1/17, 0, 0)", "equivalent_wavevectors": 6, "frequency_cm-1": 28, "speed_km_per_s": 5.0, "lifetime_ps": 95, "percent_of_heat": 4.0}, {"branch": 1, "at": "q = (0, 1/17, 1/9)", "equivalent_wavevectors": 6, "frequency_cm-1": 21, "speed_km_per_s": 2.7, "lifetime_ps": 190, "percent_of_heat": 2.0}, {"branch": 2, "at": "q = (0, 1/17, 1/9)", "equivalent_wavevectors": 6, "frequency_cm-1": 21, "speed_km_per_s": 2.8, "lifetime_ps": 170, "percent_of_heat": 1.9}, {"branch": 3, "at": "q = (1/17, 0, 1/9)", "equivalent_wavevectors": 6, "frequency_cm-1": 39, "speed_km_per_s": 5.0, "lifetime_ps": 51, "percent_of_heat": 1.9}, {"branch": 1, "at": "q = (1/17, 0, 1/9)", "equivalent_wavevectors": 6, "frequency_cm-1": 22, "speed_km_per_s": 2.8, "lifetime_ps": 150, "percent_of_heat": 1.8}, {"branch": 1, "at": "q = (1/17, 1/17, 0)", "equivalent_wavevectors": 6, "frequency_cm-1": 25, "speed_km_per_s": 2.6, "lifetime_ps": 190, "percent_of_heat": 1.6}, {"branch": 3, "at": "q = (0, 0, 1/9)", "equivalent_wavevectors": 2, "frequency_cm-1": 26, "speed_km_per_s": 5.1, "lifetime_ps": 100, "percent_of_heat": 1.6}, {"branch": 1, "at": "q = (1/17, 0, 0)", "equivalent_wavevectors": 6, "frequency_cm-1": 15, "speed_km_per_s": 2.6, "lifetime_ps": 120, "percent_of_heat": 1.4}], "heat_capacity_weighted_anharmonic_linewidth_percent_of_frequency": 1.7, "cubic_forces_at_classical_thermal_displacements_percent_of_harmonic": 14, "four_phonon_percent_of_heat_carrying_phonons_scattering": 5, "tunnelling_percent_of_conductivity": 1}, "structure": {"cell": {"a": 4.093, "c": 7.172}, "sites": [["La", "2d", "1/3", "2/3", 0.2885], ["O", "2d", "1/3", "2/3", 0.6236], ["Se", "1a", 0, 0, 0]], "relaxed_in": "r²SCAN", "starting_structure": "a measured one from the Crystallography Open Database"}, "ground_state": {"method": "r²SCAN", "program": "dft", "energy_above_hull_meV_per_atom": 0, "magnetic_order": "none"}, "notes_on_the_results": {"notes": ["The conductivity would be 6% higher without four-phonon scattering, and 1% lower in the relaxation-time approximation.", "Our own correction for the longest sound waves, which phono3py's mesh samples poorly, gives 7% of the conductivity.", "By the fitted force constants, the lowest optical mode at Γ is 102 cm⁻¹, moving the atoms mostly perpendicular to c, with 99% of its kinetic energy on La; and the lowest mode of the waves that double the cell, at A, is 61 cm⁻¹, moving the atoms mostly perpendicular to c, with 92% of its kinetic energy on La.", "A separate calculation of its harmonic spectrum, by frozen waves, found no imaginary mode at its own wavevectors."]}, "run_times": {"this_property": ["Drawing of randomly displaced supercells: 1 s on 4 vCPUs (Intel Xeon).", "r²SCAN single point, 116 runs: from 9 s (20 atoms, 6 k-points) to 36 s (30 atoms, 12 k-points) on 4 vCPUs (AMD EPYC), summing to 34 min.", "r²SCAN single point, 2 runs (30 atoms, 18 k-points): 12 s each on 16 vCPUs (AMD EPYC).", "r²SCAN DFPT permittivity and Born charges with their ground state (5 atoms, 196 k-points, further k-points of its own for the field's response): 9 s on 4 vCPUs (Intel Xeon 6975P-C).", "phono3py and FourPhonon, phonon Boltzmann transport with three-phonon scattering and randomly sampled four-phonon processes, after a fit of force constants to given forces (5 atoms, 2,601 three-phonon q-points): 3.0 min on 16 vCPUs (AMD EPYC).", "Together these used 3.2 vCPU-hours."]}}